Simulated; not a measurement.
{"formula": "Ga2Ge2O7", "space_group": "C2/m", "property": "quasiparticle band gap", "method": {"name": "G₀W₀ from r²SCAN, without phonons or spin–orbit coupling, but for the values that name the coupling", "program": "dft", "known_error": "In our tests on 25 oxides such as SnO₂, CaO and LaAlO₃, G₀W₀ from r²SCAN missed 12 measured band gaps by 0.4 eV on average, either way, and lay 0.3 above 13 edges of absorption."}, "notes": ["For the gap with spin–orbit coupling, each band edge is moved as the coupling moves it in r²SCAN.", "Excitons absorb light below this gap: by some tens of meV in a covalent semiconductor, by up to several tenths of an eV in an oxide, and by 1 to 4 eV where molecular ions or separate groups, such as NO₂⁻ or VO₄³⁻, hold them.", "The DFT code gives the quasiparticle levels, and our own scripts extrapolate them in plane waves and k-points and interpolate them onto a denser mesh of k-points.", "Coordinates of k are in the reciprocal axes of the conventional cell."], "caution": "The crystal's structure or ground state is in some doubt; see the notes after the results.", "structure": {"cell": {"a": 6.114, "b": 8.454, "c": 4.888, "beta": 101.78}, "sites": [["Ga", "4g", 0, 0.309, 0], ["Ge", "4i", 0.2488, 0, 0.3944], ["O", "2c", 0, 0, 0.5], ["O", "4i", 0.4291, 0, 0.7354], ["O", "8j", 0.2362, 0.1771, 0.2017]], "relaxed_in": "r²SCAN", "starting_structure": "a calculated one from the Open Quantum Materials Database"}, "values": {"band_gap_eV": 5.31, "gap_type": "indirect", "valence_top_at": "near k = (0.36, 0, 0.3)", "conduction_bottom_at": "Γ", "least_direct_gap_eV": 5.48, "least_direct_gap_at": "Γ", "numerical_error_eV": 0.07, "quasiparticle_weight_at_valence_top": 0.79, "quasiparticle_weight_at_conduction_bottom": 0.84, "gap_between_the_same_states_in_r²SCAN_eV": 3.32, "gap_between_the_same_states_with_bare_exchange_eV": 13.0, "band_gap_with_spin_orbit_eV": 5.31, "least_direct_gap_with_spin_orbit_eV": 5.48}, "ground_state": {"method": "r²SCAN", "program": "dft", "energy_above_hull_meV_per_atom": 82, "band_gap_eV": 3.32, "magnetic_order": "none"}, "notes_on_the_results": {"notes": ["On 64 k-points, with the screening and the empty bands cut off at 100 eV, G₀W₀'s gap is an unconverged 4.97 eV. Extrapolating the mesh, from 24 and 64 points, changes that by −0.01 eV. Extrapolating the basis, by runs with harder PAW files and cutoffs of up to 260 eV on a coarser mesh, and by a remainder that is fitted to higher cutoffs in small cells, changes it by +0.35 eV. An edge lies between the mesh's points, where the correction is interpolated. The numerical error is about ±0.07 eV, mostly from the basis.", "Spin–orbit coupling changes r²SCAN's gap by under 0.02 eV.", "The remaining notes are on the crystal's structure and ground state.", "Another structure of this formula, one built by analogy in space group C2/c, lies 47 meV per atom below the crystal."]}, "run_times": {"this_property": ["G₀W₀@r²SCAN quasiparticle energies with their ground state, 4 runs (11 atoms): from 9 s (2×2×2 k-mesh, 329 bands, 100 eV screening cutoff) to 33 s (2×2×2 k-mesh, 651 bands, 165 eV screening cutoff) on 4 vCPUs (AMD EPYC), summing to 79 s.", "G₀W₀@r²SCAN quasiparticle energies with their ground state, 2 runs (11 atoms): 16 s (4×4×4 k-mesh, 329 bands, 100 eV screening cutoff) and 37 s (2×2×2 k-mesh, 1,233 bands, 260 eV screening cutoff) on 16 vCPUs (AMD EPYC).", "r²SCAN single point with band energies, 2 runs (11 atoms, 80 k-points): 6 s (bands at 2 k-points) and 8 s (bands at 24 k-points) on 4 vCPUs (AMD EPYC).", "r²SCAN+SOC single point with band energies (11 atoms, 80 k-points, with a search for the band edges over many further k-points): 10 s on 16 vCPUs (AMD EPYC).", "Together these used 23 vCPU-minutes."]}}